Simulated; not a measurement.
{"formula": "Pb5Zr4TiO15", "space_group": "Cm", "property": "surface energy and band edges", "of": {"face": "(0 0 1)", "terminations": ["Zr, with 2 O at 0.16 Å, Pb at 1.90 Å, O at 2.16 Å, Zr at 4.19 Å, 2 O at 4.36 Å, Pb at 6.09 Å, O at 6.35 Å, Zr at 8.38 Å, 2 O at 8.54 Å, Pb at 10.29 Å, O at 10.55 Å and Ti at 12.38 Å beneath it as cut", "O, with Pb at 0.26 Å, 2 O at 1.99 Å, Zr at 2.16 Å, O at 4.19 Å, Pb at 4.43 Å and 2 O at 6.05 Å beneath it as cut"]}, "method": {"name": "r²SCAN on a slab", "program": "dft"}, "notes": ["The cut breaks 5.7 Zr–O (2.05 Å) bonds per nm², besides 11.4 Pb–O (2.97 Å) contacts, for the two new faces together.", "The slab's two sides differ, so its energy and stress are their means, and any pair of numbers is in the order of the terminations.", "The slab is bare and stoichiometric. A learned potential (PET-OMat) chose its cut.", "The values leave out spin–orbit coupling.", "The remaining notes are on the crystal's structure and ground state.", "In a wide-gap oxide of Ti, V, Nb, Ta, Mo or W, the gap in r²SCAN is typically 0 to 15% below the measured edge of absorption, by our tests.", "With spin–orbit coupling a gap in r²SCAN is usually too narrow, so it needn't be nearer the real one than the gap without."], "caution": "Some of these results are doubtful; see the notes after them.", "values": {"mean_surface_energy_J_per_m2": null, "ionisation_energy_eV": null, "electron_affinity_eV": null}, "structure": {"cell": {"a": 5.959, "b": 5.865, "c": 20.567, "beta": 90.74}, "sites": [["Pb", "2a", 0, 0, 0], ["Pb", "2a", 0.0004, 0, 0.204], ["Pb", "2a", -0.0019, 0, 0.7963], ["Pb", "2a", -0.0017, 0, 0.408], ["Pb", "2a", 0.9945, 0, 0.5936], ["Zr", "2a", 0.4425, 0, 0.704], ["Zr", "2a", 0.4457, 0, 0.315], ["Zr", "2a", 0.4443, 0, 0.9077], ["Zr", "2a", 0.4455, 0, 0.1115], ["Ti", "2a", 0.468, 0, 0.5099], ["O", "2a", 0.3956, 0, 0.6049], ["O", "2a", 0.4003, 0, 0.0126], ["O", "2a", 0.4, 0, 0.421], ["O", "2a", 0.3993, 0, 0.8088], ["O", "2a", 0.402, 0, 0.2165], ["O", "4b", 0.1554, 0.2525, 0.5147], ["O", "4b", 0.1613, 0.2368, 0.7122], ["O", "4b", 0.1637, 0.2364, 0.1196], ["O", "4b", 0.1655, 0.2375, 0.3231], ["O", "4b", 0.1624, 0.2363, 0.9157]], "relaxed_in": "r²SCAN", "starting_structure": "a calculated one from the Materials Project", "slab": {"atoms": 100, "thickness_A": 41.1, "surface_cell": {"a": 5.87, "b": 5.96, "gamma": 90.0}}}, "ground_state": {"method": "r²SCAN", "program": "dft", "energy_above_hull_meV_per_atom": 34, "magnetic_order": "none"}, "notes_on_the_results": {"notes": ["As cut, the slab has an electric field inside, from a polar cut or from charge that passes between its sides, and it wasn't relaxed. Another termination of this face needn't have one. Such a field tilts a slab's levels, and makes its energy depend on its thickness. So its figures are unreliable, and none is given as a value."], "on_the_method": {"known_error": "None applies, since it gives no value."}}, "run_times": {"this_property": ["The learned potential PET-OMat, first guess at the structure, which DFT may not use (25 atoms): 12 s on 4 vCPUs (Intel Xeon).", "The learned potential PET-OMat, screening and relaxations of candidate slabs, 6 runs (at most 128 atoms): from 95 s (1 face) to 7.2 min (14 faces) on 16 vCPUs, summing to 18 min.", "r²SCAN single point, 29 runs: from 18 s (50 atoms, 32 k-points) to 11 min (125 atoms, 39 k-points, cell with vacuum) on 16 vCPUs (AMD EPYC), summing to 2.0 h.", "r²SCAN single point, 3 runs (25 atoms): from 27 s (50 k-points) to 37 s (35 k-points) on 4 vCPUs (AMD EPYC), summing to 1.7 min.", "r²SCAN single point, 3 runs (25 atoms, 30 k-points): 18 to 27 s each on 4 vCPUs, summing to 66 s.", "r²SCAN single point with band energies (25 atoms, 25 k-points, bands at 1 k-point): 18 s on 4 vCPUs (AMD EPYC).", "HSE06 single point with band energies (25 atoms, 25 k-points, bands at 4 k-points): 48 s on 16 vCPUs (AMD EPYC).", "Together these used 37 vCPU-hours.", "These runs were for 12 cuts of its faces together."]}}